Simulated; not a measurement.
{"fragment": "Ti(N(CH3)2)Cl", "formula": "TiC2H6NCl", "face": "C54-TiSi₂(131)", "about": "Part of a network of reactions for the thermal atomic layer deposition of TiSi2 on itself. The slab was cut from the crystal at rev-vdW-DF2's lattice (a = 4.805, b = 8.267, c = 8.541 Å), and is 7.5 Å thick, with its lowest 50% of atoms held and Si and Ti outermost. In rev-vdW-DF2 its surface energy is 10% above that of the lowest face that was tried, (111), at chemical potentials midway between those of the film's equilibria with its two neighbouring solids. In rev-vdW-DF2's tests of this slab with Cl, CO and an adatom, a finer k-mesh than the energies' moved an energy of adsorption by up to 0.01 eV (0.8%), a wider cell (where the site was the same) by 0.008 eV (0.5%), and more held layers by 0.01 eV (0.7%), where the percentages are of those energies' mean size. By rev-vdW-DF2's static energies this ending would take up more Si even at the film's Si-poor limit, so a lone fragment here binds to a face that would probably be partly covered. The film is taken to be this form of the crystal, though it may grow in another, or be amorphous.", "method": "Plane-wave PAW DFT. rev-vdW-DF2 made the structures and vibrations, from starts that learned potentials proposed, and r²SCAN+rVV10, optB88-vdW and RPBE are single points on those structures. optB88-vdW is close kin to rev-vdW-DF2, so their agreement shows little, and RPBE has no dispersion, so it binds large fragments too weakly. A star marks what is adsorbed. Each fragment is alone in its cell on a clean face, where a film that grows is crowded and rough. Energies are electronic, with no zero-point energy unless they say so. The slab is Ti24Si48, with its lowest 36 atoms held, in a cell of 1.11 nm² by 25 Å, with a dipole correction. Its k-mesh is 2×2 shifted for structures and 3×3 shifted for energies, which are extrapolated from a Gaussian smearing of 0.2 eV. Each energy had a search for lower electronic states. rev-vdW-DF2's also tested for a magnet, and the other methods have spin only where it found one. Free molecules and solids were relaxed in rev-vdW-DF2 too, in cells and meshes of their own, and each method has one cutoff for them and the slab. Atoms count as bonded within 1.22 times the sum of their covalent radii plus 0.1 Å, and hollows of different stacking aren't told apart. Wavenumbers are with the slab held still, so by the reduced mass the stretch of a bond to one of its atoms is too low, by up to about half where that atom is much the lighter.", "search": "The learned potential PET-MAD relaxed 112 starts, which were made by docking it at random sites. It then tried 96 changes to the lowest. Another learned potential relaxed 144 more starts. DFT relaxed 5 of the proposed structures.", "known_errors": ["Against 9 binding energies of H, O and small molecules on Ru, Rh and Ir, derived from measurements, the mean absolute error was 0.33 eV (29% of the mean size) in rev-vdW-DF2, 0.49 (43%) in r²SCAN+rVV10, 0.33 (29%) in optB88-vdW and 0.29 (25%) in RPBE. In rev-vdW-DF2, all of them were too strong. RPBE's error is mostly that of NH₃ and two alkanes, which it binds too weakly or not at all. In rev-vdW-DF2, 7 differences between them of over 0.2 eV (0.61 on average) were 25% off, and 100% had the right sign. So rev-vdW-DF2 missed our pass mark (0.2 eV and 25%, with differences under 50% off and 85% right in sign). Trends between faces are barely tested. No measured case had a halogen, a precursor or a large ligand, or was on Mo or a compound.", "In all 26 whole reactions that were checked against tabulated enthalpies (of metal halides, carbonyls and RuO₄), all four methods put the way from the gaseous precursor to the film too far uphill, by a mean 1.6 to 1.9 eV a molecule (47% to 57% of the mean size). Their spread doesn't show this error, and how it's shared among the steps is unknown.", "A random 75 early fragments were searched again, about three times as hard and from another seed. In rev-vdW-DF2 that found a state over 0.1 eV lower (3% of a mean formation energy) in 6 of them, by at most 0.8 eV. The larger ones among them had had about 50 to 65 starts on PET-MAD, where later ones have 112."], "formation_energy_eV": {"reaction": "Ti(solid) + 2 CH4(g) + NH3(g) + HCl(g) → Ti(N(CH3)2)Cl* + 3 H2(g)", "rev-vdW-DF2": -2.75, "r²SCAN+rVV10": -2.81, "optB88-vdW": -2.94, "RPBE": -1.27, "range": "1.67 eV, 68% of their mean size (0.19 eV without RPBE)", "signs": "agree"}, "in_rev-vdW-DF2": {"bonded": "Ti to 3 Si and 2 Ti; N to 1 Ti; Cl to 1 Ti", "bonds_to_the_slab_Å": {"Ti1–Si(s)": [2.51, 2.54, 2.77], "Ti1–Ti(s)": [2.86, 3.0], "N6–Ti(s)": [2.13], "Cl11–Ti(s)": [2.47]}, "own_bonds_Å": {"Ti1–N6": 2.06, "C2–N6": 1.48, "N6–C7": 1.48, "Ti1–Cl11": 2.37}, "bader_charge_e": 0.11, "bader_charges_e": {"Ti1": 1.37, "C2": 0.29, "N6": -1.19, "C7": 0.27, "Cl11": -0.69}, "work_function_eV": {"clean": 4.38, "with_it": 3.92}, "d_band_centre_of_the_bonded_atoms_when_clean_eV": 0.95, "largest_move_of_a_slab_atom_Å": 0.16, "wavenumbers_cm-1": "66 76 86 98 141 164 183 188 207 212 231 267 333 376 485 871 1015 1060 1081 1109 1196 1385 1407 1413 1424 1436 1451 2875 2880 2928 2935 2956 3008", "poses_and_their_eV_above_it_on_the_structures_mesh": [["Ti to 3 Si and 2 Ti; N to 1 Ti; Cl to 1 Ti", 0.0], ["Ti to 3 Si and 2 Ti; C to 1 Ti; H to 1 Ti; N to 1 Ti; Cl to 1 Ti", 0.02], ["Ti to 3 Si and 2 Ti; N to 1 Ti; Cl to 1 Ti", 0.07], ["Ti to 2 Si and 3 Ti; N to 1 Ti; Cl to 1 Ti", 0.3]], "structure_Å": "Ti1 0.00 0.00 1.49; C2 2.04 1.88 2.92; H3 3.11 2.08 3.08; H4 1.56 1.79 3.92; H5 1.59 2.74 2.40; N6 1.85 0.64 2.14; C7 2.41 -0.51 2.89; H8 3.51 -0.46 2.93; H9 2.01 -0.54 3.92; H10 2.16 -1.46 2.38; Cl11 -1.24 -1.77 2.46; Si(s) 0.82 -1.07 -0.63; Si(s) -1.91 0.20 -0.51; Si(s) -0.31 2.09 0.08; Ti(s) 2.31 0.92 0.08; Ti(s) -1.35 -2.25 0.04"}, "run_times": ["a search for a fragment's poses with the learned potential PET-MAD (83 atoms): 595 s on 16 vCPUs (AMD EPYC).", "relaxations with a learned potential, and not DFT (83 atoms): 32 s on one shared H100.", "rev-vdW-DF2 relaxation of a slab, 6 runs (72 to 83 atoms): 31 to 323 s each on 16 vCPUs (AMD EPYC, Intel Xeon).", "rev-vdW-DF2 single point on a slab, with a search for lower electronic states, 4 runs (72 to 83 atoms): 14 to 344 s each on 16 vCPUs (AMD EPYC, Intel Xeon).", "r²SCAN+rVV10 single point on a slab, with a search for lower electronic states, 2 runs (72 to 83 atoms): 104 to 211 s each on 16 vCPUs (AMD EPYC, Intel Xeon).", "optB88-vdW single point on a slab, with a search for lower electronic states, 2 runs (72 to 83 atoms): 31 to 46 s each on 16 vCPUs (AMD EPYC).", "RPBE single point on a slab, with a search for lower electronic states, 2 runs (72 to 83 atoms): 40 s each on 16 vCPUs (AMD EPYC, Intel Xeon).", "rev-vdW-DF2 force constants of an adsorbate by finite differences in the DFT code, 2 runs (83 atoms): 360 to 438 s each on 16 vCPUs (AMD EPYC)."]}